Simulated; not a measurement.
{"formula": "Rb2UHfO6", "space_group": "Fm-3m", "property": "Bader charges", "method": {"name": "r²SCAN, with Bader's analysis of the density", "program": "our DFT code", "known_error": "In our tests on over 100 crystals, our DFT code's and VASP's mean charges of an element differed by 0.01 e in the median, and by about 0.3 e at most, in perchlorates, where our DFT code's match a calculation with all the electrons."}, "notes": ["A Bader charge is not an oxidation state: in a salt it's usually smaller, and in an alloy it also counts how the atoms share the space.", "Our own script averages the atoms' charges, and gives any maximum of the density on a bond between two like atoms of a non-metal or metalloid to those atoms.", "The values leave out spin–orbit coupling.", "The remaining notes are on the crystal's structure and ground state.", "Where empty 5f levels set the gap, that in r²SCAN can be far narrower than a hybrid functional's, and we haven't tested it against measurement.", "With spin–orbit coupling a gap in r²SCAN is usually too narrow, so it needn't be nearer the real one than the gap without."], "structure": {"cell": {"a": 8.419}, "sites": [["Rb", "8c", 0.25, 0.25, 0.25], ["U", "4a", 0, 0, 0], ["Hf", "4b", 0.5, 0.5, 0.5], ["O", "24e", 0.2497, 0, 0]], "relaxed_in": "r²SCAN", "starting_structure": "a calculated one from the Alexandria database"}, "values": {"mean_charges_e": {"Rb": 0.83, "U": 2.99, "Hf": 2.72, "O": -1.23}, "mean_basin_volumes_Å3": {"Rb": 20.7, "U": 14.1, "Hf": 10.2, "O": 13.9}}, "ground_state": {"method": "r²SCAN", "program": "our DFT code", "energy_above_hull_meV_per_atom": 30, "magnetic_order": "none"}, "run_times": {"this_property": ["Our DFT code, r²SCAN single point with Bader charges (10 atoms, 7×7×7 k-mesh): 10 s on 4 vCPUs (Intel Xeon)."]}}